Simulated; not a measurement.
{"material": "ZrO2 with C on 6.25% of the cation sites, stress-free", "series": ["ZrO2 with 2 X on cation sites, in a cell of 32 formula units, stress-free: the element X changes", "Fluorite oxides with 2 C on cation sites, in a cell of 32 formula units, stress-free: the host changes", "ZrO2 with n C on cation sites, in a cell of 32 formula units, stress-free: the number n changes"], "method": "Plane-wave PAW DFT in our DFT code, with static nuclei, in a neutral periodic cell of 32 formula units, Zr30C2O64. Structures were searched with the learned potential PET-MAD, which also proposed the steps, and relaxed on r²SCAN+rVV10's forces at the k-point (¼, ¼, ¼). Values in r²SCAN, PBEsol and LDA are each relaxed again in that functional, on its own lattice, and HSE06's are single points on the r²SCAN+rVV10 structures. Energies, gaps and charges are taken on four k-points that include Γ, after a search for lower electronic states, which also tries spin in the main method, and in the others if the gap is narrow. A gap is between the last filled and the first empty level there, a defect's included. The smooth cutoff is centred at 570 eV, or 510 eV in HSE06. The cell's edges are free and its angles held, but for the monoclinic phase's own. The polar phase's long axis is a, its polar and spacer layers alternate along b, and its polar axis is c. Space groups are those of the pure oxides. Each phase was tested for a plateau by relaxing its atoms further, towards 0.001 eV/Å, and then its cell if they moved, and any fall of over 0.5 meV per formula unit was kept. The cations are in one fixed quasi-random arrangement. Coordinations are Hoppe's effective ones, with their weighted bond lengths. The search for the tetragonal phase leans against forms in which Hf and Zr lose their eighth bond, and of two searches for a sevenfold phase, one that keeps it whole is preferred to one that half collapses. Two cells' levels are lined up by the mean electrostatic potential at their O atoms. There is no vibrational, surface or interface energy.", "known_errors": ["The checks against measurements give mean differences, for r²SCAN+rVV10 unless another method is named. Our marks were set beforehand. A value's is in brackets, and changes between compositions or stresses have to be within 50% of their size, with 80% going the right way.", "The polar phase's lattice constants, against measured ones of HfO2 with Ce, Y or Zr and of ZrO2: 0.6% off on 16 values (mark 1%). This met our marks.", "The HSE06 gap, against a film of Hf0.5Zr0.5O2: 6% too high on 1 value (mark 10%). This met our marks.", "The tetragonal phase's energy over the monoclinic's at 0 K, against the heats of that change in hot HfO2 and ZrO2: 28% too high on 2 values (mark 30%); the change is 98% off. This missed our marks.", "Whether the dopants with which one lab found a high remanent polarisation (Y, La, Sr, Ba, Nd, Sm and Er) favour polar over monoclinic HfO2, at 6.25%, more than those with a low one (Al, Ga, In, Mg, Co and Ni): 42 of 42 pairs go the right way. This met our marks. The order within either group wasn't tested.", "Which way HfO2's phases move with more Y, Sr, Ba, Mg or Ce, against experiment: 5 of 6 go the right way. This met our marks. The wrong one is Mg's.", "Other dopants weren't checked, nor the effects of vacancies or strain.", "VASP's r²SCAN+rVV10 differs by 6% on 23 energies (of 36 meV per formula unit on average).", "In undoped crystals, on 33 energies (of 47 meV per formula unit on average), the differences from the RPA are 6% for r²SCAN+rVV10, 33% for r²SCAN, 13% for PBEsol, 35% for LDA and 50% for HSE06.", "A doped cell's stress-free phases are searched twice, the second time harder. So a lower form may remain.", "Another quasi-random arrangement of the dopants changed 84 energies between phases by 24% on average, and 28 meV per formula unit at most."], "doubts": ["Some of these results are doubtful; see the notes after them."], "energy_over_the_polar_phase_meV_per_formula_unit": {"monoclinic (P2₁/c)": {"r²SCAN+rVV10": -36.4, "r²SCAN": -52.7, "PBEsol": -53.9, "LDA": -40.5, "HSE06": -68.6, "methods_agree_on_the_sign": "yes"}, "antipolar orthorhombic (Pbca)": {"r²SCAN+rVV10": -3.9, "r²SCAN": -1.0, "PBEsol": -2.3, "LDA": -3.8, "HSE06": 0.9, "methods_agree_on_the_sign": "too close to tell"}, "tetragonal (P4₂/nmc)": {"r²SCAN+rVV10": 7.8, "r²SCAN": 9.6, "PBEsol": 9.4, "LDA": 2.8, "HSE06": 9.7, "methods_agree_on_the_sign": "yes"}}, "lowest_of_these": {"r²SCAN+rVV10": "monoclinic", "r²SCAN": "monoclinic", "PBEsol": "monoclinic", "LDA": "monoclinic", "HSE06": "monoclinic"}, "r²SCAN+rVV10_over_the_polar_phase_in_two_other_quasi_random_arrangements_searched_once_meV_per_formula_unit": [{"monoclinic": -29.4, "antipolar": -5.4, "tetragonal": -11.8}, {"monoclinic": -33.9, "antipolar": -2.6, "tetragonal": 4.1}], "changes": {"from": "ZrO2, stress-free", "the monoclinic (P2₁/c) phase's energy over the polar phase's, in meV per formula unit": {"r²SCAN+rVV10": -2.2, "r²SCAN": -2.3, "PBEsol": -1.2, "LDA": -1.0, "HSE06": -5.9, "methods_agree_on_the_sign": "too close to tell"}, "the antipolar orthorhombic (Pbca) phase's energy over the polar phase's, in meV per formula unit": {"r²SCAN+rVV10": 9.9, "r²SCAN": 9.0, "PBEsol": 8.9, "LDA": 9.4, "HSE06": 8.3, "methods_agree_on_the_sign": "yes"}, "the tetragonal (P4₂/nmc) phase's energy over the polar phase's, in meV per formula unit": {"r²SCAN+rVV10": -19.0, "r²SCAN": -20.8, "PBEsol": -16.6, "LDA": -7.3, "HSE06": -22.0, "methods_agree_on_the_sign": "yes"}, "the polar phase's gap, in eV": {"r²SCAN+rVV10": -0.26, "r²SCAN": -0.24, "PBEsol": -0.26, "LDA": -0.32, "HSE06": -0.25, "methods_agree_on_the_sign": "yes"}, "the polar phase's last filled and first empty levels, in eV": {"HSE06": [0.16, -0.09]}}, "phases": {"polar orthorhombic (Pca2₁)": {"search": "PET-MAD relaxed 51 starts, of which 51 kept this phase, and r²SCAN+rVV10 refined 2.", "r²SCAN+rVV10": {"a_b_c_A": [5.265, 5.072, 5.082], "volume_per_cation_site_A3": 33.92, "by_element": {"C": {"coordination": 3.0, "bond_A": 1.289, "bader_charge_e": 2.36}, "Zr": {"coordination": 6.6, "bond_A": 2.141, "bader_charge_e": 2.69}, "O": {"coordination": 3.1, "bond_A": 2.056, "bader_charge_e": -1.33}}, "mean_anion_shifts_from_fluorite_A": {"tetragonal_along_a": 0.348, "polar_along_c": 0.26, "antipolar_along_c": 0.268}, "rms_shift_from_the_pure_phase_A": 0.24}, "r²SCAN": {"a_b_c_A": [5.282, 5.084, 5.096]}, "PBEsol": {"a_b_c_A": [5.251, 5.063, 5.071]}, "LDA": {"a_b_c_A": [5.205, 5.026, 5.032]}, "gap_eV": {"r²SCAN+rVV10": 4.14, "r²SCAN": 4.16, "PBEsol": 3.61, "LDA": 3.58, "HSE06": 5.27}}, "monoclinic (P2₁/c)": {"search": "PET-MAD relaxed 51 starts, of which 51 kept this phase, and r²SCAN+rVV10 refined 2.", "r²SCAN+rVV10": {"a_b_c_A": [5.328, 5.166, 5.179], "angles_deg": [90.0, 90.0, 99.3], "volume_per_cation_site_A3": 35.17, "by_element": {"C": {"coordination": 3.0, "bond_A": 1.284, "bader_charge_e": 2.39}, "Zr": {"coordination": 6.6, "bond_A": 2.138, "bader_charge_e": 2.68}, "O": {"coordination": 3.1, "bond_A": 2.055, "bader_charge_e": -1.33}}}, "r²SCAN": {"a_b_c_A": [5.343, 5.182, 5.188], "angles_deg": [90.0, 90.0, 99.4]}, "PBEsol": {"a_b_c_A": [5.316, 5.16, 5.171], "angles_deg": [90.0, 90.0, 99.6]}, "LDA": {"a_b_c_A": [5.274, 5.12, 5.132], "angles_deg": [90.0, 90.0, 99.7]}, "gap_eV": {"r²SCAN+rVV10": 4.27, "r²SCAN": 4.29, "PBEsol": 3.75, "LDA": 3.73, "HSE06": 5.38}, "last_filled_and_first_empty_levels'_shifts_from_the_polar_phase_eV": {"HSE06": [-0.06, 0.06]}}, "antipolar orthorhombic (Pbca)": {"search": "PET-MAD relaxed 51 starts, of which 51 kept this phase, and r²SCAN+rVV10 refined 2.", "r²SCAN+rVV10": {"a_b_c_A": [5.248, 5.048, 5.091], "volume_per_cation_site_A3": 33.72, "by_element": {"C": {"coordination": 3.0, "bond_A": 1.289, "bader_charge_e": 2.36}, "Zr": {"coordination": 6.7, "bond_A": 2.144, "bader_charge_e": 2.69}, "O": {"coordination": 3.1, "bond_A": 2.058, "bader_charge_e": -1.33}}}, "r²SCAN": {"a_b_c_A": [5.259, 5.063, 5.105]}, "PBEsol": {"a_b_c_A": [5.236, 5.04, 5.08]}, "LDA": {"a_b_c_A": [5.196, 5.003, 5.04]}, "gap_eV": {"r²SCAN+rVV10": 4.06, "r²SCAN": 4.07, "PBEsol": 3.53, "LDA": 3.52, "HSE06": 5.19}, "last_filled_and_first_empty_levels'_shifts_from_the_polar_phase_eV": {"HSE06": [-0.09, -0.16]}}, "tetragonal (P4₂/nmc)": {"search": "PET-MAD relaxed 67 starts, of which 57 kept this phase, and r²SCAN+rVV10 refined 8.", "r²SCAN+rVV10": {"a_b_c_A": [5.197, 5.097, 5.101], "volume_per_cation_site_A3": 33.78, "by_element": {"C": {"coordination": 3.0, "bond_A": 1.292, "bader_charge_e": 2.35}, "Zr": {"coordination": 6.4, "bond_A": 2.138, "bader_charge_e": 2.69}, "O": {"coordination": 3.1, "bond_A": 2.059, "bader_charge_e": -1.34}}, "rms_shift_from_the_pure_phase_A": 0.38, "share_of_Hf_and_Zr_with_eight_bonds_of_those_that_vacancies_allow": 0.4}, "r²SCAN": {"a_b_c_A": [5.217, 5.111, 5.115]}, "PBEsol": {"a_b_c_A": [5.18, 5.091, 5.095]}, "LDA": {"a_b_c_A": [5.127, 5.05, 5.053]}, "gap_eV": {"r²SCAN+rVV10": 4.38, "r²SCAN": 4.4, "PBEsol": 3.88, "LDA": 3.88, "HSE06": 5.58}, "last_filled_and_first_empty_levels'_shifts_from_the_polar_phase_eV": {"HSE06": [-0.14, 0.17]}}, "non-polar orthorhombic (Pbcn)": {"search": "PET-MAD relaxed 27 starts, of which 0 kept this phase, and r²SCAN+rVV10 refined 2.", "not_found": "In r²SCAN+rVV10 it relaxed to a structure nearer to the tetragonal phase. It ended 0.42 Å rms from the pure tetragonal phase, with 8 atoms over 0.7 Å from its sites, and 13% of the way to the antipolar phase. That end lies at +38.1 meV per formula unit from the polar phase."}}, "r²SCAN+rVV10_structure_of_the_polar_phase": {"cell_A": [[10.529, 0.0, 0.0], [0.0, 10.143, 0.0], [0.0, 0.0, 10.163]], "fractional_positions": {"C": "0.0560 0.9023 0.0121; 0.1935 0.4004 0.2583", "Zr": "0.0155 0.0140 0.4987; 0.9743 0.2304 0.2425; 0.9857 0.2473 0.7554; 0.0198 0.5286 0.9972; 0.0101 0.5147 0.4961; 0.9873 0.7392 0.2555; 0.9895 0.7478 0.7400; 0.2352 0.0247 0.2442; 0.2348 0.0184 0.7493; 0.2553 0.2468 0.9915; 0.2685 0.2443 0.5050; 0.2355 0.5167 0.7472; 0.2757 0.7339 0.0113; 0.2636 0.7428 0.4880; 0.5115 0.0184 0.0014; 0.5168 0.0150 0.5012; 0.4893 0.2522 0.2565; 0.4870 0.2527 0.7520; 0.5169 0.5163 0.9961; 0.5130 0.5204 0.4965; 0.4836 0.7474 0.2537; 0.4805 0.7518 0.7477; 0.7335 0.0157 0.2434; 0.7362 0.0202 0.7506; 0.7671 0.2468 0.9992; 0.7686 0.2521 0.5005; 0.7358 0.5141 0.2492; 0.7346 0.5192 0.7515; 0.7619 0.7528 0.0085; 0.7635 0.7524 0.4997", "O": "0.1367 0.1646 0.1324; 0.1133 0.1476 0.3752; 0.1391 0.1414 0.6196; 0.1293 0.1655 0.8630; 0.0870 0.4184 0.1958; 0.1884 0.4046 0.3858; 0.0787 0.4066 0.6584; 0.1828 0.4248 0.9299; 0.1206 0.6698 0.1160; 0.1081 0.6477 0.3826; 0.1337 0.6485 0.6231; 0.1194 0.6548 0.8682; 0.0576 0.9176 0.1382; 0.1717 0.9069 0.4034; 0.0696 0.9156 0.6783; 0.1633 0.9170 0.9495; 0.3826 0.1302 0.1265; 0.3627 0.1155 0.3754; 0.3848 0.1151 0.6266; 0.3646 0.1101 0.8772; 0.2932 0.3662 0.1974; 0.4348 0.3449 0.4370; 0.3188 0.3481 0.6777; 0.4295 0.3477 0.9330; 0.3988 0.6261 0.1178; 0.3753 0.6191 0.3790; 0.3811 0.6136 0.6254; 0.3696 0.6102 0.8725; 0.3180 0.8573 0.1734; 0.4278 0.8564 0.4265; 0.3137 0.8502 0.6734; 0.4227 0.8548 0.9212; 0.6289 0.1559 0.1252; 0.6159 0.1511 0.3744; 0.6359 0.1558 0.6263; 0.6102 0.1494 0.8769; 0.5623 0.4180 0.1801; 0.6808 0.4157 0.4259; 0.5673 0.4208 0.6838; 0.6846 0.4195 0.9278; 0.6398 0.6486 0.1254; 0.6199 0.6545 0.3749; 0.6334 0.6526 0.6251; 0.6155 0.6573 0.8762; 0.5668 0.9166 0.1757; 0.6822 0.9190 0.4315; 0.5671 0.9183 0.6789; 0.6879 0.9200 0.9334; 0.8692 0.1126 0.1257; 0.8663 0.1100 0.3743; 0.8874 0.1163 0.6223; 0.8543 0.1326 0.8634; 0.8259 0.3535 0.1740; 0.9331 0.3474 0.4201; 0.8214 0.3578 0.6718; 0.9358 0.3596 0.9264; 0.8858 0.6087 0.1286; 0.8637 0.6138 0.3751; 0.8855 0.6145 0.6234; 0.8698 0.6313 0.8774; 0.8161 0.8419 0.1875; 0.9307 0.8473 0.4324; 0.8200 0.8495 0.6861; 0.9590 0.8613 0.9493"}}, "notes_on_the_results": {"doubts": ["The cell that is listed as tetragonal is so only on average. It has distorted with the cell's own period, and only 40% of the Hf and Zr that could have eight bonds keep them. An undistorted tetragonal phase would lie higher."]}, "run_times": ["one phase's search with PET-MAD, and its r²SCAN+rVV10 relaxations in our DFT code, 20 runs (96 atoms): 217 to 1,233 s each on 8 vCPUs (AMD EPYC).", "tighter r²SCAN+rVV10 relaxations of the phases in our DFT code, 12 runs (96 atoms): 39 to 317 s each on 8 vCPUs (AMD EPYC, Intel Xeon).", "r²SCAN+rVV10 single points in our DFT code, with a search for lower electronic states and Bader charges (96 atoms): 763 s on 16 vCPUs (AMD EPYC).", "the phases, bands and saddle relaxed again in r²SCAN, in our DFT code, with steps from PET-MAD (96 atoms): 3,417 s on 8 vCPUs (AMD EPYC).", "tighter r²SCAN relaxations of the phases in our DFT code (96 atoms): 237 s on 8 vCPUs (Intel Xeon).", "r²SCAN single points in our DFT code, with a search for lower electronic states (96 atoms): 345 s on 16 vCPUs (Intel Xeon).", "the phases, bands and saddle relaxed again in PBEsol, in our DFT code, with steps from PET-MAD (96 atoms): 1,829 s on 8 vCPUs (AMD EPYC).", "tighter PBEsol relaxations of the phases in our DFT code (96 atoms): 188 s on 8 vCPUs (Intel Xeon).", "PBEsol single points in our DFT code, with a search for lower electronic states (96 atoms): 72 s on 16 vCPUs (AMD EPYC).", "the phases, bands and saddle relaxed again in LDA, in our DFT code, with steps from PET-MAD (96 atoms): 1,466 s on 8 vCPUs (AMD EPYC).", "tighter LDA relaxations of the phases in our DFT code (96 atoms): 162 s on 8 vCPUs (Intel Xeon).", "LDA single points in our DFT code, with a search for lower electronic states (96 atoms): 50 s on 16 vCPUs (AMD EPYC).", "HSE06 single points in our DFT code, with a search for lower electronic states (96 atoms): 43 s on one H200.", "r²SCAN+rVV10 single points in our DFT code, with a search for lower electronic states, 2 runs (96 atoms): 110 to 127 s each on 16 vCPUs (AMD EPYC)."]}